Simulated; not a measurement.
{"film": "Rh", "face": "Rh(211)", "precursor": "RhCp(CO)2", "co_reactants": ["O2"], "abbreviations": {"CpH": "cyclopentadiene, C5H6", "Cp": "cyclopentadienyl, C5H5"}, "about": "A calculated cycle of thermal atomic layer deposition (ALD), in growth on one face of the film itself, so it says nothing of nucleation on another material. Its values are calculated, and use a measurement only where they say so. The precursor and the process may never have been tried, and volatility wasn't calculated. * marks an adsorbed species, (g) a gas and (s) a solid. Formulas show which atoms are joined, and no multiple bonds.", "caveat": "In rev-vdW-DF2's tests of this slab with Cl, CO and an adatom, a finer k-mesh than the energies' moved an energy of adsorption by up to 0.02 eV (1.3%), a wider cell (where the site was the same) by 0.006 eV (0.4%), and more held layers by 0.03 eV (1.7%), where the percentages are of those energies' mean size. The clean slab has no moment in rev-vdW-DF2, but r²SCAN+rVV10 has a magnetic state that is 2 meV an atom lower, which isn't used.", "series": ["Thermal ALD on Rh(211) with O2, in which the metal's precursor changes", "Thermal ALD on Rh(211) from RhCp(CO)2, in which the co-reactant changes", "Thermal ALD from RhCp(CO)2 and O2, in which the film or its face changes"], "conditions": "RhCp(CO)2 at 10 Pa for 2 s, then O2 at 100 Pa for 10 s, each followed by 5 s in vacuum.", "method": {"slab": "The slab was cut from the crystal at rev-vdW-DF2's lattice (a = 3.811 Å), and is 8.4 Å thick, with its lowest 50% of atoms held. It has (111) terraces three atoms wide, between (100) steps.", "dft": "Plane-wave PAW DFT in our DFT code. Each adsorbed fragment and each step was calculated alone on a slab about 11 to 14 Å wide. Learned potentials proposed poses and paths, and rev-vdW-DF2 gave the structures and the adsorbates' harmonic vibrations. r²SCAN+rVV10, optB88-vdW and RPBE are single points on those. optB88-vdW is close kin to rev-vdW-DF2, so their agreement shows little. RPBE has no dispersion, and can leave a molecule unbound on those structures, which acts as a false barrier to its landing, so its kinetics means little for bulky precursors.", "network": "The steps were listed by rule: the loss of each ligand, the scissions of small fragments, chosen transfers of H and of ligands, and the ways to volatile products. A step outside that list may be faster. A metal complex or silane that any of our cycles doses is taken only in the pose in which it lands, even where a step makes it on the face. Some have a form that is lower by 0.2 to about 2 eV, so such a step can be far too slow. A larger ligand breaks down only by the one or two routes that a rough search with the learned potential PET-MAD found easiest, and takes H in one order. That choice matters: for one Ru precursor, adding other cycles' carbon fragments cut the growth 7 to 600 times, and the precursor's own deposition thousands of times.", "rates": "Harmonic transition-state theory, on the adsorbates' own modes less a saddle's lowest, with those under 50 cm⁻¹ raised to that, and ideal gases with their full entropy. There's no tunnelling, and equivalent paths count once. Diffusion and a molecule's landing in its adsorbed state are assumed to have no barrier. An atom joins or leaves a solid, with no barrier, as a bare adatom. On a flat face a lone one usually lies well above the solid, so the last ligand may leave more easily at a real step or island. A metal atom can also do so with one of the face's O, as at a kink, and in a further run with one halogen. Either can give etching, which may or may not be real. Where DFT's layers of a compound film's own elements, or of Al or Zn, gather into islands, atoms also pass straight between those and the solids, which can speed etching as well as growth, though a step's values are a lone adatom's. Other atoms first have to leave theirs.", "simulation": "Our own mean-field rate equations, with 15 sites a nm² and nothing fitted to measurements, ran from the clean face for up to 100 cycles. Residues can go on building up for thousands, so even a growth that isn't marked as still changing may later fall, or stop. By-products never return, one with a metal, Si or B but no C or H leaves no faster than its vapour pressure in that functional allows (where it isn't also a reactant, and the calculated solids and 100 Pa of O2 can make it up; RPBE's is often many powers of ten above the others', and can give false etching), and the face keeps its structure. In a cycle, residues stay on top and block the face, and a solid that their chemical potentials favour is only noted. The precursor was also run by itself, on the steps that all its cycles on this face share, and once more with its metal's carbides, nitrides, oxides and phosphides free to grow and one atomic layer of the film within reach. Any carbon of its own can also become graphite, with no barrier, in a third such run, and in no other. In those three its own O, and its N except on a nitride, are crowded as its other fragments are. No other solid has a surface of its own, so the model can miss the growth of an oxide that ends a real window. The cycles ended sooner only where they repeated exactly, or were very slow to integrate. Any others are marked as still changing if their deposit varied by over 5% plus 0.005 atoms a nm² in the last 30, unless they swing. A swing's mean can depend on the time steps. Bare foreign adatoms that are under 1e-20 a site name no solid, unless the face also holds islands of them, or bare carbon chains.", "crowding": "A fragment's binding weakens as in DFT's layers of it, or of one with the same two or more atoms other than H, and steeply beyond the densest, which a small cell can make too sharp for a large ligand. Any other, and NH3, is raised by the layer's spreading pressure times its van der Waals footprint, and if it's volatile by at most its binding. Any attraction in DFT's layers is left out, unless single atoms gather into islands. A gas with a calculated vapour pressure counts as volatile above 1e-4 Pa, a sharp switch that can itself start or stop the growth. Only this cycle's own layers lend their curves, so another cycle on this face may crowd the same fragment differently. A molecule that may lie on top of the layer takes almost no room, so one that evaporates slowly can pile up past a layer. A metal complex's saddle is raised as its reactants are, and any other by the mean of its two sides. There are no hydrogen bonds between unlike species, so NH3 and H2O are hindered too much. In 5678 of our rev-vdW-DF2 calculations of a fragment or a saddle in a layer of another, made after this rule was chosen, the mean rise was 0.52 eV, and 0.80 eV by this rule, whose mean error was 0.50 eV (77% of the rises' mean size). 40% of those layers were of O, CO, Cl or F, and 75% on pure metals. A full layer can jam, since a step's products need their whole size in it, which can give a false lack of growth. Growth can be very sensitive to those sizes: making one residue 7% smaller cut one cycle's a hundredfold, and giving fragments that differ only in H their own sizes, in place of one, moved some onsets by over 200 K, in several functionals alike. The model also assumes that H crowds only H, that bare metal atoms crowd only each other, that a co-reactant's own O, N, halogen, Si, B, Al or Zn species crowd only each other (but for O beside a halide or oxide precursor), and that all the rest crowd each other. In DFT's layers those groups do crowd each other. The assumption stands in for a real layer's defects and for reactions on top of it, so the groups' amounts can add up to more than a real face holds. One further run has a single group. Where a layer was calculated in two cells, and its lone fragment binds more strongly in the wider one than in the narrower, that gain is left out, as is any smaller repulsion."}, "checks_against_measurements": ["This model missed our pass mark against published processes (70% of each outcome right, and temperatures within 50 K, better than guessing their median and 75% in order). So did an earlier version, whose cases guided its changes. It ran at its own doses, on flat faces, and is fitted to no case, but wasn't built blind to any. Growth counted, self-limited or not, at any temperature that the paper tried, unless one foreign solid stayed favoured. The figures are rev-vdW-DF2's. Its new cases are too few for a pass. Of 6 processes that grew the metal, it grew it in 3, but all of those are just old cases with one more dose. In 6 that grew an oxide or a nitride, it grew no metal, but nothing else either. For 7 precursors, its temperatures of decomposition were a mean 219 K from the published ones (42% of the absolute temperature; +162 K with its sign), or 120 K (23%; +40 K) if their carbon can become graphite, against 85 K for guessing their median. Many of the published ones are only upper bounds, and one is disputed. On the old cases, which are no test of the changes, it grew the metal in 19 of the 24 that did (RPBE in 4, and rev-vdW-DF2 in 2 if every adsorbate crowds every other), and wrongly in 3 of the 11 that didn't. It was off by 78 K (16%; +58 K) in 18 lowest reported temperatures of growth, against 47 K for guessing, and by 267 K (50%; +255 K) in 8 of decomposition, or 126 K (24%; +37 K) with graphite, against 86 K. Temperatures outside 50 to 650 °C count as those ends, and without graphite 9 of the 15 precursors didn't decompose below 650 °C. Most of the processes that grew the metal burn the ligands of Ru, Rh or Ir, and none confirms the model's growth from a chloride, or of a silicide or an aluminide.", "Against the tabulated enthalpies of 26 whole reactions of 12 precursors (halides, carbonyls and RuO₄), for each molecule of precursor, the mean absolute error was 1.57 eV (47% of the mean size) in rev-vdW-DF2, 1.59 (47%) in r²SCAN+rVV10, 1.94 (57%) in optB88-vdW and 1.76 (52%) in RPBE. Every one was too far uphill in every method, so the methods' spread doesn't show this error. VASP repeated three of them in all but RPBE, and was a further 0.05 to 0.36 eV uphill (2% to 13% of the error). In rev-vdW-DF2, 93 differences between them of over 0.3 eV (5.1 on average) were 15% off, and 95% had the right sign. So rev-vdW-DF2 missed our pass mark (0.5 eV and 15%). For 3 that burn two precursors' ligands, the mean absolute error was 5.53 eV (8.9% of the mean size) in rev-vdW-DF2, 4.46 (7.1%) in r²SCAN+rVV10, 5.67 (9.1%) in optB88-vdW and 4.88 (7.8%) in RPBE. So rev-vdW-DF2 missed our pass mark (the same).", "Against 15 barriers of small molecules on Ru, Rh, Ir and NiAl, derived from measurements (three are those of functionals that match molecular beams, one of them RPBE), the mean absolute error was 0.41 eV (46% of the mean size) in rev-vdW-DF2, 0.50 (55%) in r²SCAN+rVV10, 0.35 (39%) in optB88-vdW and 0.16 (18%) in RPBE. On average rev-vdW-DF2 put the 7 from the gas 0.56 eV (77%) too low, the 5 splittings on the surface 0.29 eV (31%) too low and the 3 recombinations 0.28 eV (22%) too high. In rev-vdW-DF2, 29 differences between them of over 0.2 eV (0.87 on average) were 58% off, and 86% had the right sign. So rev-vdW-DF2 missed our pass mark (0.2 eV and 25%, with differences under 50% off and 85% right in sign). RPBE met it. Trends between faces are barely tested. No measured case had a halogen, a precursor or a large ligand, or was on Mo or a silicide.", "Against 9 binding energies of H, O and small molecules on Ru, Rh and Ir, derived from measurements, the mean absolute error was 0.33 eV (29% of the mean size) in rev-vdW-DF2, 0.49 (43%) in r²SCAN+rVV10, 0.33 (29%) in optB88-vdW and 0.29 (25%) in RPBE. In rev-vdW-DF2, all of them were too strong. RPBE's error is mostly that of NH₃ and two alkanes, which it binds too weakly or not at all. In rev-vdW-DF2, 7 differences between them of over 0.2 eV (0.61 on average) were 25% off, and 100% had the right sign. So rev-vdW-DF2 missed our pass mark (0.2 eV and 25%, with differences under 50% off and 85% right in sign). Trends between faces are barely tested. No measured case had a halogen, a precursor or a large ligand, or was on Mo or a compound."], "this_network": {"fragments": 72, "steps": {"with a saddle": 129, "with no saddle on their lowest proposed path": 2, "with an estimated top": 1}, "layers": 12}, "how_steps_are_given": "Each functional's list is the reaction energy and the barrier (electronic, in eV), and log10 of the rate constant per second at 200, 300 and 400 °C. All are for the bare face, and count from reactants that lie apart, so crowding changes them. A rate is the constant times each reactant's coverage, and a landing's is for one site at its dose's pressure. The bonds and the prefactor are rev-vdW-DF2's, and the prefactor goes with the electronic barrier at 300 °C. The lists of fastest steps rank only scissions, chosen transfers and desorption, and not additions or most other reverse steps, which may be faster.", "cycle": {"simulation": "rev-vdW-DF2's at 300 °C", "outcome": "self-limited growth", "its last cycle's balance for each Rh atom, to two figures, without traces but with side reactions, which an endless supply of gas can make huge": "RhCp(CO)2(g) + 6.3 O2(g) → Rh(s) + 5.3 CO2(g) + 1.7 CO(g) + 0.11 H2(g) + 2.4 H2O(g)", "route": "One closed route along that cycle's net flows, for one unit of Rh. Others run beside it, so its net reaction needn't be the balance.", "net": {"reaction": "RhCp(CO)2(g) + 29/4 O2(g) → Rh(s) + 7 CO2(g) + 5/2 H2O(g)", "electronic energy, and free energy at 200, 300 and 400 °C with each gas at 1 bar, in eV": {"rev-vdW-DF2": [-31.44, -31.64, -31.73, -31.83], "r²SCAN+rVV10": [-31.19, -31.39, -31.48, -31.58], "optB88-vdW": [-31.45, -31.65, -31.75, -31.84], "RPBE": [-30.69, -30.89, -30.98, -31.08]}, "agreement": "The functionals agree on the sign at 300 °C, where they differ by up to 0.77 eV, or 2% of its mean size.", "by_other_methods": {"about": "Enthalpy at 298 K, partly from measurement. The gases and the solid's free atoms are in each method, in Gaussians, with rev-vdW-DF2's vibrations. The atoms condense by their elements' measured enthalpies of sublimation (CRC Handbook, 2000), and a compound forms from its elements in rev-vdW-DF2. It has no spin–orbit coupling, whose lowering of a heavy atom would put deposition further downhill. No rate or simulation uses it. Against the tabulated enthalpies of 12 reductions of gaseous halides and oxides by H₂, the mean absolute error was 0.46 eV (20% of the mean size) in ωB97M-V, 0.55 (23%) in ωB97M(2) and 0.35 (15%) in CCSD(T). So ωB97M-V missed our pass mark (0.5 eV and 15%). On the 26 reactions by which the slabs' methods were checked, the mean absolute error was 0.72 eV (21% of the mean size) in ωB97M-V, 0.85 (25%) in ωB97M(2) and 0.32 (9.4%) in CCSD(T). On the 3 that burn ligands, the mean absolute error was 1.68 eV (2.7% of the mean size) in ωB97M-V, 1.68 (2.7%) in ωB97M(2) and 0.32 (2.1%) in CCSD(T) (on the 1 that gave a value). No scored case had Rh or Ir.", "enthalpy_at_25_°C_eV": {"CCSD(T)": -32.94, "ωB97M-V": -32.91, "ωB97M(2)": -32.38}}}, "doses": [{"dose": "RhCp(CO)2", "sum": "RhCp(CO)2(g) + 11/2 O* → Rh(s) + CCHCHC* + 3 CO2(g) + 3/2 H2O(g)", "steps": [{"step": "RhCp(CO)2(g) → RhCp(CO)2*", "rev-vdW-DF2": [-4.8, 0.0, 3.7, 3.7, 3.7], "r²SCAN+rVV10": [-5.38, 0.0, 3.7, 3.7, 3.7], "optB88-vdW": [-4.64, 0.0, 3.7, 3.7, 3.7], "RPBE": [-2.58, 0.0, 3.7, 3.7, 3.7]}, {"step": "RhCp(CO)2* → RhCp(CO)* + CO*", "rev-vdW-DF2": [-0.29, 0.18, 11.1, 11.4, 11.7], "r²SCAN+rVV10": [-0.33, 0.18, 11.1, 11.4, 11.7], "optB88-vdW": [-0.32, 0.16, 11.3, 11.6, 11.8], "RPBE": [-0.39, 0.13, 11.6, 11.9, 12.1], "bonds_at_the_saddle": "Rh–C 2.52 Å", "log10_prefactor": 13.0}, {"step": "RhCp(CO)* → Rh(Cp)* + CO*", "rev-vdW-DF2": [-0.15, 0.36, 9.3, 9.9, 10.4], "r²SCAN+rVV10": [-0.14, 0.35, 9.4, 10.1, 10.5], "optB88-vdW": [-0.15, 0.37, 9.3, 9.9, 10.4], "RPBE": [-0.25, 0.34, 9.6, 10.2, 10.6], "bonds_at_the_saddle": "Rh–C 2.70 Å", "log10_prefactor": 13.1}, {"step": "Rh(Cp)* → Rh* + (Cp)*", "rev-vdW-DF2": [0.12, 0.44, 8.0, 8.8, 9.4], "r²SCAN+rVV10": [0.14, 0.46, 7.9, 8.7, 9.3], "optB88-vdW": [0.11, 0.43, 8.1, 8.9, 9.5], "RPBE": [0.16, 0.58, 6.6, 7.6, 8.4], "bonds_at_the_saddle": "Rh–C 2.90 Å", "log10_prefactor": 12.7}, {"step": "(Cp)* → cyclo[CCHCHCHCH]* + H*", "rev-vdW-DF2": [0.12, 0.76, 6.8, 8.0, 8.8], "r²SCAN+rVV10": [-0.07, 0.64, 8.1, 9.1, 9.7], "optB88-vdW": [0.25, 0.91, 5.2, 6.7, 7.7], "RPBE": [0.53, 1.18, 2.4, 4.4, 5.7], "bonds_at_the_saddle": "C–H 1.58 Å", "log10_prefactor": 14.7}, {"step": "cyclo[CCHCHCHCH]* → cyclo[CCCHCHCH]* + H*", "rev-vdW-DF2": [0.24, 0.83, 5.5, 6.8, 7.7], "r²SCAN+rVV10": [0.27, 0.91, 4.6, 6.1, 7.1], "optB88-vdW": [0.27, 0.9, 4.8, 6.2, 7.3], "RPBE": [0.31, 0.83, 5.5, 6.8, 7.8], "bonds_at_the_saddle": "C–H 1.57 Å", "log10_prefactor": 14.1}, {"step": "cyclo[CCCHCHCH]* → CCHCHCHC*", "rev-vdW-DF2": [-1.0, 0.44, 9.0, 9.8, 10.3], "r²SCAN+rVV10": [-1.07, 0.44, 9.1, 9.8, 10.4], "optB88-vdW": [-1.0, 0.48, 8.6, 9.4, 10.0], "RPBE": [-1.07, 0.36, 9.9, 10.5, 10.9], "bonds_at_the_saddle": "C–C 1.85 Å", "log10_prefactor": 13.7}, {"step": "CCHCHCHC* → CCHCHCC* + H*", "rev-vdW-DF2": [0.41, 1.03, 3.8, 5.5, 6.7], "r²SCAN+rVV10": [0.3, 0.99, 4.3, 5.9, 7.0], "optB88-vdW": [0.52, 1.15, 2.6, 4.5, 5.9], "RPBE": [0.51, 1.13, 2.8, 4.7, 6.0], "bonds_at_the_saddle": "C–H 1.72 Å", "log10_prefactor": 14.6}, {"step": "CCHCHCC* → CCHCHC* + C*", "rev-vdW-DF2": [-0.3, 1.31, -0.2, 2.2, 3.9], "r²SCAN+rVV10": [-0.46, 1.33, -0.4, 2.0, 3.7], "optB88-vdW": [-0.18, 1.4, -1.1, 1.4, 3.2], "RPBE": [-0.21, 1.4, -1.1, 1.4, 3.2], "bonds_at_the_saddle": "C–C 2.03 Å", "log10_prefactor": 13.7}, {"step": "Rh* → Rh(s)", "reaction_energy_eV": {"rev-vdW-DF2": -0.4, "r²SCAN+rVV10": -0.39, "optB88-vdW": -0.38, "RPBE": -0.34}}, {"step": "C* + O* → CO*", "rev-vdW-DF2": [-0.45, 1.25, -0.7, 1.6, 3.3], "r²SCAN+rVV10": [-0.34, 1.33, -1.5, 1.0, 2.7], "optB88-vdW": [-0.59, 1.19, 0.0, 2.2, 3.7], "RPBE": [-0.75, 1.32, -1.4, 1.0, 2.8], "bonds_at_the_saddle": "C–O 2.04 Å", "log10_prefactor": 12.7}, {"step": "CO* + O* → CO2*", "times": "3", "rev-vdW-DF2": [0.62, 1.23, -1.0, 1.3, 2.9], "r²SCAN+rVV10": [0.47, 1.14, -0.1, 2.0, 3.5], "optB88-vdW": [0.7, 1.29, -1.7, 0.7, 2.4], "RPBE": [1.05, 1.63, -5.2, -2.2, -0.1], "bonds_at_the_saddle": "C–O 1.89 Å", "log10_prefactor": 12.1}, {"step": "CO2* → CO2(g)", "times": "3", "rev-vdW-DF2": [0.69, 0.69, 9.2, 10.5, 11.4], "r²SCAN+rVV10": [1.05, 1.05, 5.5, 7.4, 8.7], "optB88-vdW": [0.61, 0.61, 10.0, 11.2, 11.9], "RPBE": [-0.37, 0.0, 13.0, 13.1, 13.1], "log10_prefactor": 16.6}, {"step": "H* + O* → OH*", "times": "3", "rev-vdW-DF2": [-0.11, 0.82, 5.0, 6.4, 7.4], "r²SCAN+rVV10": [-0.13, 0.86, 4.5, 6.1, 7.1], "optB88-vdW": [-0.13, 0.88, 4.3, 5.9, 7.0], "RPBE": [-0.14, 0.95, 3.6, 5.3, 6.5], "bonds_at_the_saddle": "O–H 1.46 Å", "log10_prefactor": 13.6}, {"step": "2 OH* → H2O* + O*", "times": "3/2", "rev-vdW-DF2": [0.6, 0.68, 6.3, 7.4, 8.1], "r²SCAN+rVV10": [0.72, 0.75, 5.6, 6.7, 7.6], "optB88-vdW": [0.62, 0.68, 6.3, 7.3, 8.1], "RPBE": [0.54, 0.8, 5.0, 6.3, 7.2], "bonds_at_the_saddle": "O–H 1.30 Å, H–O 1.16 Å", "log10_prefactor": 13.3}, {"step": "H2O* → H2O(g)", "times": "3/2", "rev-vdW-DF2": [0.65, 0.65, 8.3, 9.4, 10.0], "r²SCAN+rVV10": [0.8, 0.8, 6.8, 8.1, 8.9], "optB88-vdW": [0.65, 0.65, 8.3, 9.3, 10.0], "RPBE": [0.23, 0.23, 12.8, 13.0, 13.1], "log10_prefactor": 15.1}]}, {"dose": "O2", "sum": "CCHCHC* + 29/4 O2(g) → 4 CO2(g) + H2O(g) + 11/2 O*", "steps": [{"step": "O2(g) → O2*", "times": "29/4", "rev-vdW-DF2": [-2.22, 0.0, 5.2, 5.1, 5.1], "r²SCAN+rVV10": [-2.15, 0.0, 5.2, 5.1, 5.1], "optB88-vdW": [-2.24, 0.0, 5.2, 5.1, 5.1], "RPBE": [-1.64, 0.0, 5.2, 5.1, 5.1]}, {"step": "O2* → 2 O*", "times": "29/4", "rev-vdW-DF2": [-2.45, 0.23, 10.8, 11.2, 11.5], "r²SCAN+rVV10": [-2.6, 0.33, 9.7, 10.3, 10.7], "optB88-vdW": [-2.46, 0.2, 11.1, 11.4, 11.7], "RPBE": [-2.34, 0.22, 10.9, 11.3, 11.6], "bonds_at_the_saddle": "O–O 1.72 Å", "log10_prefactor": 13.2}, {"step": "CCHCHC* + O* → CCHCHCO*", "rev-vdW-DF2": [0.19, 1.17, 0.2, 2.3, 3.9], "r²SCAN+rVV10": [0.28, 1.21, -0.2, 2.1, 3.6], "optB88-vdW": [0.14, 1.19, 0.0, 2.2, 3.8], "RPBE": [0.21, 1.35, -1.7, 0.8, 2.6], "bonds_at_the_saddle": "C–O 1.86 Å", "log10_prefactor": 12.7}, {"step": "CCHCHCO* → CHCHC* + CO*", "rev-vdW-DF2": [-1.01, 0.23, 11.3, 11.8, 12.1], "r²SCAN+rVV10": [-1.1, 0.21, 11.5, 11.9, 12.2], "optB88-vdW": [-1.05, 0.22, 11.4, 11.8, 12.2], "RPBE": [-1.38, 0.0, 13.0, 13.1, 13.1], "bonds_at_the_saddle": "C–C 1.77 Å", "log10_prefactor": 13.8}, {"step": "CHCHC* + O* → CHCHCO*", "rev-vdW-DF2": [0.47, 1.35, -1.5, 0.9, 2.7], "r²SCAN+rVV10": [0.49, 1.38, -1.9, 0.7, 2.5], "optB88-vdW": [0.41, 1.37, -1.8, 0.7, 2.5], "RPBE": [0.44, 1.55, -3.6, -0.8, 1.2], "bonds_at_the_saddle": "C–O 1.95 Å", "log10_prefactor": 12.8}, {"step": "CHCHCO* → C2H2* + CO*", "rev-vdW-DF2": [-1.02, 0.44, 9.1, 9.8, 10.4], "r²SCAN+rVV10": [-1.07, 0.43, 9.2, 9.9, 10.5], "optB88-vdW": [-0.97, 0.51, 8.3, 9.2, 9.9], "RPBE": [-1.09, 0.49, 8.6, 9.4, 10.0], "bonds_at_the_saddle": "C–C 1.77 Å", "log10_prefactor": 13.7}, {"step": "C2H2* → CHC* + H*", "rev-vdW-DF2": [-0.43, 0.21, 12.4, 12.6, 12.7], "r²SCAN+rVV10": [-0.5, 0.18, 12.7, 12.8, 12.9], "optB88-vdW": [-0.37, 0.28, 11.5, 11.9, 12.1], "RPBE": [-0.44, 0.2, 12.4, 12.6, 12.7], "bonds_at_the_saddle": "C–H 1.55 Å", "log10_prefactor": 14.4}, {"step": "CHC* → C2* + H*", "rev-vdW-DF2": [0.39, 1.05, 3.4, 5.1, 6.4], "r²SCAN+rVV10": [0.32, 1.05, 3.4, 5.2, 6.4], "optB88-vdW": [0.44, 1.11, 2.7, 4.6, 5.9], "RPBE": [0.48, 1.13, 2.5, 4.5, 5.8], "bonds_at_the_saddle": "C–H 1.56 Å", "log10_prefactor": 14.4}, {"step": "C2* + O* → CCO*", "rev-vdW-DF2": [-0.06, 1.77, -6.2, -2.9, -0.6], "r²SCAN+rVV10": [0.02, 1.87, -7.2, -3.8, -1.3], "optB88-vdW": [-0.08, 1.73, -5.8, -2.6, -0.3], "RPBE": [-0.25, 1.9, -7.6, -4.1, -1.6], "bonds_at_the_saddle": "C–O 2.06 Å", "log10_prefactor": 12.7}, {"step": "CCO* → CO* + C*", "rev-vdW-DF2": [-0.96, 0.45, 8.7, 9.5, 10.1], "r²SCAN+rVV10": [-1.08, 0.47, 8.5, 9.4, 10.0], "optB88-vdW": [-0.93, 0.45, 8.7, 9.5, 10.1], "RPBE": [-1.0, 0.44, 8.8, 9.6, 10.2], "bonds_at_the_saddle": "C–C 1.90 Å", "log10_prefactor": 13.5}, {"step": "C* + O* → CO*", "values": "as above"}, {"step": "CO* + O* → CO2*", "times": "4", "values": "as above"}, {"step": "CO2* → CO2(g)", "times": "4", "values": "as above"}, {"step": "H* + O* → OH*", "times": "2", "values": "as above"}, {"step": "2 OH* → H2O* + O*", "values": "as above"}, {"step": "H2O* → H2O(g)", "values": "as above"}]}]}, "competing_reactions": {"fastest_steps_of_each_reactant_and_ligand": {"RhCp(CO)2*": [{"step": "RhCp(CO)2* → RhCp(CO)* + CO*", "values": "as above"}, {"step": "RhCp(CO)2* → Rh(CO)2* + (Cp)*", "note": "Its lowest proposed path had no saddle. Any further barrier is the height of a pose on that path over the lowest one.", "rev-vdW-DF2": [-0.16, 0.31, 10.7, 11.4, 11.9], "r²SCAN+rVV10": [-0.19, 0.36, 10.1, 10.9, 11.5], "optB88-vdW": [-0.18, 0.23, 11.6, 12.1, 12.5], "RPBE": [-0.25, 0.14, 12.5, 12.8, 13.1], "log10_prefactor": 14.1}, {"step": "RhCp(CO)2* → Rh(cyclo[CCHCHCHCH])(CO)2* + H*", "rev-vdW-DF2": [0.12, 0.51, 8.5, 9.3, 9.9], "r²SCAN+rVV10": [0.08, 0.52, 8.4, 9.2, 9.8], "optB88-vdW": [0.16, 0.56, 8.0, 8.9, 9.5], "RPBE": [0.3, 0.59, 7.6, 8.6, 9.3], "bonds_at_the_saddle": "C–H 1.79 Å", "log10_prefactor": 13.8}, {"step": "RhCp(CO)2* → RhCp(CO)2(g)", "rev-vdW-DF2": [4.8, 4.8, -32.6, -23.7, -17.5], "r²SCAN+rVV10": [5.38, 5.38, -38.8, -28.8, -21.8], "optB88-vdW": [4.64, 4.64, -31.0, -22.3, -16.3], "RPBE": [2.58, 2.58, -9.0, -4.2, -0.8], "log10_prefactor": 18.5}], "O2*": [{"step": "O2* → 2 O*", "values": "as above"}, {"step": "O2* → O2(g)", "rev-vdW-DF2": [2.22, 2.22, -6.6, -2.6, 0.2], "r²SCAN+rVV10": [2.15, 2.15, -5.9, -2.0, 0.7], "optB88-vdW": [2.24, 2.24, -6.9, -2.8, 0.0], "RPBE": [1.64, 1.64, -0.4, 2.5, 4.5], "log10_prefactor": 16.9}], "(Cp)*": [{"step": "(Cp)* → cyclo[CCHCHCHCH]* + H*", "values": "as above"}, {"step": "(Cp)* + O* → cyclo[CCHCHCHCH]* + OH*", "rev-vdW-DF2": [0.01, 1.24, 1.2, 3.2, 4.7], "r²SCAN+rVV10": [-0.21, 1.21, 1.5, 3.5, 4.9], "optB88-vdW": [0.12, 1.33, 0.2, 2.4, 4.0], "RPBE": [0.39, 1.58, -2.4, 0.2, 2.1], "bonds_at_the_saddle": "C–H 1.45 Å, H–O 1.18 Å", "log10_prefactor": 14.1}], "CO*": [{"step": "CO* → C* + O*", "rev-vdW-DF2": [0.45, 1.7, -5.8, -2.8, -0.6], "r²SCAN+rVV10": [0.34, 1.67, -5.5, -2.5, -0.4], "optB88-vdW": [0.59, 1.78, -6.7, -3.5, -1.2], "RPBE": [0.75, 2.07, -9.8, -6.0, -3.4], "bonds_at_the_saddle": "C–O 2.04 Å", "log10_prefactor": 12.2}, {"step": "CO* → CO(g)", "rev-vdW-DF2": [2.17, 2.17, -6.7, -2.8, -0.1], "r²SCAN+rVV10": [2.37, 2.37, -8.8, -4.5, -1.6], "optB88-vdW": [2.11, 2.11, -6.1, -2.3, 0.3], "RPBE": [1.76, 1.76, -2.3, 0.9, 3.0], "log10_prefactor": 16.3}]}, "the_precursor_alone": {"about": "One dose and purge of the precursor on the clean face at 400 °C, in rev-vdW-DF2's simulation.", "gases_given_off_less_taken_up_per_nm2": {"CO(g)": 7.3, "H2(g)": 4.8, "RhCp(CO)2(g)": -3.6, "C2H2(g)": 0.66}, "left_on_each_nm2": {"CHCHC*": 2.9, "C2*": 2.5, "C*": 0.71, "CCHCHCHC*": 0.48}, "one_of_its_routes": "RhCp(CO)2(g) → Rh(s) + CHCHC* + 2 CO(g) + 3/2 H2(g) + C2*", "steps": [{"step": "RhCp(CO)2(g) → RhCp(CO)2*", "values": "as above"}, {"step": "RhCp(CO)2* → RhCp(CO)* + CO*", "values": "as above"}, {"step": "RhCp(CO)* → Rh(Cp)* + CO*", "values": "as above"}, {"step": "Rh(Cp)* → Rh* + (Cp)*", "values": "as above"}, {"step": "(Cp)* → cyclo[CCHCHCHCH]* + H*", "values": "as above"}, {"step": "cyclo[CCHCHCHCH]* → cyclo[CCCHCHCH]* + H*", "values": "as above"}, {"step": "cyclo[CCCHCHCH]* → CCHCHCHC*", "values": "as above"}, {"step": "CCHCHCHC* → CHCHC* + CHC*", "rev-vdW-DF2": [-0.08, 1.17, 1.4, 3.5, 5.0], "r²SCAN+rVV10": [-0.24, 1.15, 1.6, 3.7, 5.1], "optB88-vdW": [-0.01, 1.24, 0.7, 2.9, 4.4], "RPBE": [-0.09, 1.22, 0.9, 3.0, 4.6], "bonds_at_the_saddle": "C–C 2.01 Å", "log10_prefactor": 13.8}, {"step": "CHC* → C2* + H*", "values": "as above"}, {"step": "CO* → CO(g)", "times": "2", "values": "as above"}, {"step": "2 H* → H2*, with no saddle by assumption", "times": "3/2", "note": "Many starts of H2* fell apart as they relaxed on the learned potential PET-MAD, so the simulation lets it split and rejoin with no saddle, beside any path that has one. DFT didn't test that.", "reaction_energy_eV": {"rev-vdW-DF2": 0.54, "r²SCAN+rVV10": 0.6, "optB88-vdW": 0.52, "RPBE": 0.48}}, {"step": "H2* → H2(g)", "times": "3/2", "rev-vdW-DF2": [0.59, 0.59, 8.3, 9.3, 10.0], "r²SCAN+rVV10": [0.75, 0.75, 6.5, 7.8, 8.7], "optB88-vdW": [0.52, 0.52, 9.0, 9.8, 10.4], "RPBE": [0.38, 0.38, 10.5, 11.1, 11.5], "log10_prefactor": 14.4}, {"step": "Rh* → Rh(s)", "values": "as above"}]}, "by_thermodynamics": {"about": "Each reactant's most favourable overall reaction by itself or with the film, whatever its rate, among the calculated solids and this network's gases, by rev-vdW-DF2's free energy at 300 °C.", "RhCp(CO)2": {"reaction": "RhCp(CO)2(g) → Rh(s) + 19/4 C(s) + CO2(g) + 5/4 CH4(g)", "electronic energy, and free energy at 200, 300 and 400 °C with each gas at 1 bar, in eV": {"rev-vdW-DF2": [-3.49, -3.92, -4.01, -4.08], "r²SCAN+rVV10": [-3.61, -4.04, -4.12, -4.2], "optB88-vdW": [-3.52, -3.95, -4.04, -4.11], "RPBE": [-2.49, -2.91, -3.0, -3.07]}, "agreement": "The functionals agree on the sign at 300 °C, where they differ by up to 1.12 eV, or 30% of its mean size."}, "O2": {"reaction": "Rh(s) + O2(g) → RhO2(s)", "electronic energy, and free energy at 200, 300 and 400 °C with each gas at 1 bar, in eV": {"rev-vdW-DF2": [-2.83, -1.84, -1.65, -1.45], "r²SCAN+rVV10": [-3.03, -2.04, -1.85, -1.66], "optB88-vdW": [-3.05, -2.07, -1.87, -1.68], "RPBE": [-1.83, -0.85, -0.65, -0.46]}, "agreement": "The functionals agree on the sign at 300 °C, where they differ by up to 1.22 eV, or 81% of its mean size."}}, "decomposition_in_the_gas": {"method": "Single points in Gaussian bases in our DFT code, on PBE0-D3(BJ) structures, for the single steps that a search with the learned potential OrbMol-v2 found likeliest. Saddles have transition-state theory's rates, and bonds that break without one a ceiling, from rejoining at every collision. The rates are for 10 Pa of the vapour in 100 Pa of N2, and are forward ones alone, so less is lost where the products rejoin. Surfaces, chains and routes of several steps aren't counted, and can be far faster. Against 5 measured rates of silanes' and aluminium alkyls' eliminations at high pressure, the rates were off by a mean factor of 18.1 in ωB97M-V, 19.8 in PBE0-D3(BJ) and 86.0 in r²SCAN-D4. As free-energy barriers, in ωB97M-V, 8 differences between them of over 0.2 eV (0.68 on average) were 29% off, and 100% had the right sign. So ωB97M-V missed our pass mark (tenfold, with differences under 50% off and 85% right in sign). No transition metal's rate was checked, nor the slowing at low pressure. These rates aren't in the simulation.", "RhCp(CO)2": {"fastest_at_400_°C": "RhCp(CO)2 → RhCp(CO) + CO", "log10 of a ceiling on the calculated channels' forward rate per second at 200, 300 and 400 °C": {"ωB97M-V": [-5.1, -1.1, 1.8], "PBE0-D3(BJ)": [-8.3, -3.7, -0.5], "r²SCAN-D4": [-9.8, -5.0, -1.6], "ωB97M(2)": [-7.9, -3.4, -0.2], "CCSD(T)": [-7.0, -2.6, 0.5]}}, "O2": {"fastest_at_400_°C": "O2 → 2 O", "log10 of a ceiling on the calculated channels' forward rate per second at 200, 300 and 400 °C": {"ωB97M-V": [-48.3, -38.7, -32.0], "PBE0-D3(BJ)": [-49.1, -39.4, -32.5], "r²SCAN-D4": [-51.4, -41.2, -34.1], "ωB97M(2)": [-47.9, -38.4, -31.7], "CCSD(T)": [-45.8, -36.6, -30.2]}}}}, "simulated_growth": {"about": "Simulated every 25 °C. Growth is the metal's atoms a nm² in the last cycle, and counts from 0.15. It's unlimited, as in chemical vapour deposition, if it's over 30 or if a dose of the precursor by itself still deposits over a quarter as much after 200 to 1,900 s of it, on the shared steps, which lack any traps or routes that this cycle's add. That deposit may then still be changing, by tenfold or more. What one reactant deposits otherwise is named at about that share, and etching is a net loss of the metal. Such rates assume an endless supply of gas. Self-limited growth needn't be saturated, since the cycle may clear the residues that stop a reactant by itself. A window is where growth is self-limited, the metal's share of the deposit is within 9 at.% of the film's, the precursor doesn't go on depositing with its residues, and no foreign solid is named. One is named only if it's favoured at the end of every dose (in unlimited growth, of the precursor's), among the elements and the incomplete set of compounds, nearly all binary, that were calculated. The face also has to hold over one atom a nm² of each of its foreign elements, even if only in whole ligands, so a solid may be favoured within a window too. Of several, the one that gains most for each of its atoms is named, though another may be more stable. All four functionals put every checked deposition from a halide, a carbonyl or RuO4 too far uphill, by about half of its enthalpy's mean size, so a lack of growth, or etching, may be false even where they agree.", "doubt": "In the model all sites are alike, and each fragment and top has the best place that was found, so on this face every site can act as the step's edge, and the terraces have no paths of their own. As the precursor lands, a ligand already lets go of much of its hold on the metal, so its binding includes that, and its first barriers aren't those of the whole molecule. Whether a search finds such a form is partly chance, and can make similar precursors' binding differ by over 2 eV. The precursor's carbon has no sink in the model's main runs, so any that stays shuts the face, and limits the growth by assumption. A lack of deposition by the precursor alone, or a window's upper end, is therefore no sign that it's stable. In the other limit, if its carbon can also become graphite with no barrier, which may be too easy, the precursor alone first goes on depositing at 350 °C in rev-vdW-DF2. Only bare C atoms and chains become graphite, so any other fragments can jam the face, and delay that by over 100 K. RhO2 leaves as fast as its vapour pressure in the model allows at 350 to 425 °C in RPBE. That rate is an upper bound, and the pressure can be several powers of ten off, so any etching, onset or end of growth there is unsure. In rev-vdW-DF2 at 50 to 75 and 325 to 650 °C the cycles leave over 1.5 units of adsorbed oxide on each nm². It's crowded by its footprint, a rough rule on which the growth can depend strongly. Near or below the simulated amounts of O*, DFT's layers rebuild the face or react, so their saturation is unsure, and a real face may go on reacting.", "rev-vdW-DF2": {"outcomes": {"50 to 75 °C": "no growth of Rh, with solid C favoured", "100 to 125 °C": "no growth of Rh, with solid RhO2 favoured", "150 to 175 °C": "self-limited growth, with solid RhO2 favoured", "200 to 650 °C": "self-limited growth"}, "°C": [100, 150, 200, 250, 300, 350, 400], "Rh in a cycle": [0.01, 0.28, 4.0, 4.8, 4.8, 4.2, 4.2], "Rh from the precursor alone, with no sink for its carbon": [0, 0, 0, 0, 0, 0, 0.025], "Rh from the precursor alone, if its residues can form solids, and its carbon graphite, with no barrier": [0, 0, 0.008, 0, 0, 5.7, 5.9], "C left in broken ligands by its first dose": [19, 19, 19, 19, 18, 18, 17], "at_125_°C_where_the_cycles_give_no_growth": {"left_on_each_nm2": {"O*": 22, "CCHCHCC*": 3.7, "RhO2*": 0.11, "CHCHO*": 0.055}, "most_limiting_step": "CCHCHCC* → CCHCHC* + C*, in the dose and purge of O2. Its barrier on the bare face is 1.31 eV. Made ten times faster both ways, it raises the growth a few cycles later from 0.0056 to 0.1, the most of 27 tried that pile up no residue. Over the last 20 of 200 more cycles the mean growth is 0.17 with that haste, and 0.0056 without."}}, "r²SCAN+rVV10": {"outcomes": {"50 to 75 °C": "no growth of Rh, with solid C favoured", "100 to 125 °C": "no growth of Rh, with solid Rh2O3 favoured", "150 °C": "no growth of Rh, with solid RhO2 favoured", "175 °C": "self-limited growth, with solid Rh2O3 favoured", "200 to 650 °C": "self-limited growth"}, "°C": [100, 150, 200, 250, 300, 350, 400], "Rh in a cycle": [0, 0.0058, 1.5, 4.0, 5.0, 5.1, 4.9], "Rh from the precursor alone, with no sink for its carbon": [0, 0, 0, 0, 0, 0, 0], "Rh from the precursor alone, if its residues can form solids, and its carbon graphite, with no barrier": [0, 0, 0.011, 0, 0, 0, 5.7], "C left in broken ligands by its first dose": [15, 19, 19, 19, 18, 18, 17], "at_150_°C_where_the_cycles_give_no_growth": {"left_on_each_nm2": {"O*": 22, "CCHCHCC*": 3.8}, "most_limiting_step": "CCHCHCC* → CCHCHC* + C*, in the dose and purge of O2. Its barrier on the bare face is 1.33 eV. Made ten times faster both ways, it raises the growth a few cycles later from 0.0058 to 0.39, the most of 24 tried that pile up no residue. Over the last 20 of 200 more cycles the mean growth is 0.39 with that haste, and 0.0058 without."}}, "optB88-vdW": {"outcomes": {"50 °C": "no growth of Rh, with solid C favoured", "75 to 150 °C": "no growth of Rh, with solid RhO2 favoured", "175 °C": "self-limited growth, with solid RhO2 favoured", "200 to 650 °C": "self-limited growth"}, "°C": [100, 150, 200, 250, 300, 350, 400], "Rh in a cycle": [0, 0.03, 2.4, 5.1, 5.1, 4.6, 4.5], "Rh from the precursor alone, with no sink for its carbon": [0, 0, 0, 0, 0, 0.0073, 0.031], "Rh from the precursor alone, if its residues can form solids, and its carbon graphite, with no barrier": [0, 0, 0.0061, 0, 0, 5.7, 5.8], "C left in broken ligands by its first dose": [19, 19, 19, 19, 18, 17, 17], "at_150_°C_where_the_cycles_give_no_growth": {"left_on_each_nm2": {"O*": 22, "CCHCHCC*": 2.9, "CHCHO*": 1.4}, "most_limiting_step": "C2H2* → CHC* + H*, in the dose and purge of RhCp(CO)2. Its barrier on the bare face is 0.28 eV. Made ten times faster both ways, it raises the growth a few cycles later from 0.029 to 0.087, the most of 1 tried that pile up no residue. Over the last 20 of 200 more cycles the mean growth is 0.071 with that haste, and 0.018 without."}}, "RPBE": {"outcomes": {"50 to 100 °C": "no growth of Rh, with solid C favoured", "125 to 175 °C": "self-limited growth, with solid C favoured", "200 to 400 °C": "self-limited growth", "425 to 650 °C": "etching"}, "°C": [100, 150, 200, 250, 300, 350, 400], "Rh in a cycle": [0.016, 1.4, 3.4, 6.1, 6.0, 5.5, 3.2], "Rh from the precursor alone, with no sink for its carbon": [0, 0.008, 0, 0, 0, 0.011, 0], "Rh from the precursor alone, if its residues can form solids, and its carbon graphite, with no barrier": [0.011, 0, 0, 0, 7.2, 6.4, 8.7], "C left in broken ligands by its first dose": [5.0, 14, 14, 14, 14, 14, 12], "at_100_°C_where_the_cycles_give_no_growth": {"left_on_each_nm2": {"RhO2*": 4.3, "RhO(Cp)*": 1.4, "CCHCHCHC*": 0.64, "CCHCHCC*": 0.39}, "most_limiting_step": "CO* → CO(g), in the dose and purge of RhCp(CO)2. Its barrier on the bare face is 1.76 eV. Made ten times faster both ways, it raises the growth a few cycles later from 0.016 to 0.038, the most of 23 tried that pile up no residue. Over the last 20 of 200 more cycles the mean growth is 0.036 with that haste, and 0.016 without."}}, "rev-vdW-DF2, if every adsorbate crowds every other": {"50 to 150 °C": "no growth of Rh, with solid C favoured", "175 to 200 °C": "no growth of Rh, with solid RhO2 favoured", "225 °C": "self-limited growth, with solid C favoured", "250 to 325 °C": "no growth of Rh, with solid RhO2 favoured", "350 to 650 °C": "self-limited growth"}}, "one_simulated_cycle": {"about": "Cycle 3 of rev-vdW-DF2's simulation at 300 °C, on each nm². Only the largest amounts are given.", "doses": [{"dose": "RhCp(CO)2", "gases_given_off_less_taken_up": {"CO(g)": 8.3, "CO2(g)": 7.0, "H2O(g)": 6.8, "RhCp(CO)2(g)": -4.8, "H2(g)": 0.47}, "left_after_its_purge": {"CCHCHC*": 3.6, "CHCHC*": 0.97, "C*": 0.47, "CCHCHCC*": 0.1}}, {"dose": "O2", "gases_given_off_less_taken_up": {"O2(g)": -30, "CO2(g)": 18, "H2O(g)": 4.7, "CO(g)": 0.075, "H2(g)": 0.04}, "left_after_its_purge": {"O*": 18, "RhO2*": 0.93}}]}, "simulated_window_up_to_400_°C": {"rev-vdW-DF2": "200 to 400 °C", "r²SCAN+rVV10": "200 to 400 °C", "optB88-vdW": "200 to 400 °C", "RPBE": "200 to 400 °C", "agreement": "All have one, and share 200 to 400 °C.", "rev-vdW-DF2, if every adsorbate crowds every other": "350 to 400 °C", "what the precursor's own deposition leaves of each window if its carbon can also become graphite with no barrier": {"rev-vdW-DF2": "200 to 325 °C", "r²SCAN+rVV10": "200 to 375 °C", "optB88-vdW": "200 to 325 °C", "RPBE": "200 to 275 °C"}, "caveat": "Within rev-vdW-DF2's window, a long dose of the precursor by itself favours solid C. It might go on decomposing on that solid, which the model can't show, so a real window may end far lower.", "solids_within_a_cycle": "At 300 °C rev-vdW-DF2 favours solid C after RhCp(CO)2, by 1.30 eV an atom; and RhO2 after O2, by 0.44 eV an atom. The model keeps such atoms on top, for another dose to remove, so a real film may be less pure, or that solid.", "self-limited growth, without the window's other conditions": {"rev-vdW-DF2": "150 to 400 °C", "r²SCAN+rVV10": "175 to 400 °C", "optB88-vdW": "175 to 400 °C", "RPBE": "125 to 400 °C"}}}